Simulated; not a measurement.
{"formula": "Y5Si2.25Sn0.75", "space_group": "P6_3/mcm", "property": "random alloy", "of": {"alloy": "Y5(Si1-xSnx)3", "x": 0.25}, "method": {"name": "r²SCAN on a special quasirandom cell of 64 atoms, at 0 K and without the entropy of mixing", "program": "The DFT code, and icet 4.0 for the arrangement", "known_error": "We have no test on such alloys, and in our tests on eight alloys of two metals, the mixing energy missed the measured or fitted one by 17 meV per atom on average, and by 48 in Cu–Au."}, "notes": ["r²SCAN puts grey tin, the reference for Sn, about 0.1 eV per atom too far below white tin, the metal (against the real difference in Mehl et al., arXiv:2010.07168). So a metal's formation energy can be about 0.1 eV too high for each Sn atom, as our fit to measured intermetallics also finds, with a wide scatter. That changes its energy above the hull only where elemental Sn is a competing phase."], "structure": {"cell": {"a": 8.582, "c": 6.453}, "sites": [["Y", "4d", "1/3", "2/3", 0], ["Y", "6g", 0.2426, 0, 0.25], [{"Si": 0.75, "Sn": 0.25}, "6g", 0.606, 0, 0.25]], "relaxed_in": "r²SCAN", "starting_structure": "one between the relaxed Y5Si3 and Y5Sn3, both begun in the structure of Y5Si3, which is a calculated one from the Materials Project"}, "values": {"mixing_energy_meV_per_atom": 13.1, "interaction_parameter_eV_per_shared_site": 0.186, "formation_energy_eV_per_atom": -0.792, "net_spin_moment_μB_per_atom": 0.04, "density_g_per_cm3": 4.81, "volume_Å3_per_atom": 25.73, "volume_above_vegards_law_percent": 0.1}, "ground_state": {"method": "r²SCAN", "program": "dft", "energy_above_hull_meV_per_atom": 13}, "notes_on_the_results": {"notes": ["The mixing energy takes the end members on the cell's own k-points, and would be 13.1 meV per atom with them on their usual meshes. In our tests on small cells of metals, the k-points left errors of up to 4 meV per atom in the mixing energy.", "The cell's spins were started in the ferromagnetic order that was found for Y5Sn3. No other start was tried, so a lower state may exist, and a real alloy's spins may be disordered. The mixing energy is taken from each end member's own lowest state, which for Y5Si3 has no moments.", "The structure is the supercell's average, in Y5Si3's symmetry, and the atoms lie up to 0.21 Å from its sites. A learned potential took the relaxation's first steps, and DFT finished it.", "The formation energy is relative to hcp Y (ferromagnetic in r²SCAN, unlike the real metal; the moments lower that metal by about 40 meV per Y atom), diamond Si and grey Sn."]}, "run_times": {"this_property": ["r²SCAN single point, 11 runs: from 14 s (16 atoms, 288 k-points) to 2.8 min (32 atoms, 75 k-points, spin-polarised, light settings) on 4 vCPUs, summing to 9.2 min.", "r²SCAN relaxation (16 atoms, 150 k-points, 4 steps): 59 s on 4 vCPUs (AMD EPYC 7R43).", "r²SCAN single point with band energies (16 atoms, 150 k-points, bands at 78 k-points): 3 s on one H100 GPU.", "The learned potential PET-MAD, first guess at the structure, which DFT may not use (16 atoms): 13 s on 4 vCPUs (AMD EPYC).", "r²SCAN single point, 7 runs (16 atoms): from 20 s (96 k-points, light settings) to 3.8 min (96 k-points, spin-polarised, light settings) on 4 vCPUs, summing to 9.3 min.", "r²SCAN single point, 8 runs: from 18 s (16 atoms, 288 k-points) to 16 min (64 atoms, 72 k-points, spin-polarised) on 16 vCPUs (Intel Xeon), summing to 30 min.", "r²SCAN relaxation, 2 runs: 17 s (16 atoms, 150 k-points, 4 steps) and 42 min (64 atoms, 32 k-points, spin-polarised, 5 steps) on 16 vCPUs (Intel Xeon).", "r²SCAN single point with band energies (16 atoms, 288 k-points, bands at 68 k-points, spin-polarised): 66 s on 16 vCPUs (Intel Xeon).", "The learned potential PET-OMat, relaxations of the shaken end members, with the choice of their supercell (64 atoms): 25 s on 4 vCPUs (AMD EPYC).", "icet and the learned potential PET-OMat, search for a special quasirandom structure, and its relaxation to start DFT from (64 atoms): 32 s on 4 vCPUs (AMD EPYC).", "Together these used 21 vCPU-hours and 3 s of an H100.", "Its runs, timed or not, include those on its pure end members."]}}